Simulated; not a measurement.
{"formula": "La8RhCu2", "space_group": "C2/m", "property": "relaxed structure and formation energy", "method": {"name": "r²SCAN", "program": "dft", "known_error": "On alloys and other crystals with few anions or none in our tests, it missed measured formation enthalpies by 0.05 eV per atom and volumes by 1.5% on average. Its competing phases and elements may have used any of our builds. Put on one zero, their energies agreed within 0.13 meV per atom in nine of ten, but about one magnetic run in fifty ended in another state."}, "notes": ["DFT took every step of the relaxation. No distortion of lower symmetry was looked for, except any that an order of spins or orbitals brings, so the crystal may be unstable against one.", "The hull is built from a list of measured and predicted phases of these elements, in the same method. Most of those were relaxed by a learned potential and then loosely by DFT, which in a few left the potential's cell as it was.", "In our tests the cohesive energies of 22 transition metals missed by 0.4 eV per atom on average, and a compound carries its elements' errors in proportion.", "The states at the Fermi level are averaged over about 0.1 eV.", "A label such as La1 counts that element's sites, in the structure's order.", "The formation energy is relative to double hcp La, fcc Rh and fcc Cu.", "Our list of phases has no other structure of this formula, so none was compared."], "caution": "Some of these results are doubtful; see the notes after them.", "structure": {"cell": {"a": 18.441, "b": 5.151, "c": 6.946, "beta": 99.5}, "sites": [["La", "4i", 0.0865, 0, 0.4391], ["La", "4i", 0.1633, 0, 0.9631], ["La", "4i", 0.2994, 0, 0.6575], ["La", "4i", 0.4678, 0, 0.2036], ["Rh", "2a", 0, 0, 0], ["Cu", "4i", 0.3082, 0, 0.2531]], "relaxed_in": "r²SCAN", "before_relaxation": {"source": "a calculated one from the Alexandria database", "space_group": "C2/m", "cell": {"a": 18.192, "b": 5.2, "c": 7.003, "beta": 99.21}, "sites": [["La", "4i", 0.0886, 0, 0.4405], ["La", "4i", 0.1614, 0, 0.9645], ["La", "4i", 0.2987, 0, 0.663], ["La", "4i", 0.4691, 0, 0.2108], ["Rh", "2a", 0, 0, 0], ["Cu", "4i", 0.3058, 0, 0.2541]]}}, "values": {"formation_energy_eV_per_atom": -0.196, "energy_above_hull_meV_per_atom": 41, "cohesive_energy_eV_per_atom": 4.26, "band_gap_eV": 0.0, "states_at_fermi_level_per_eV_per_atom": 0.81, "unenhanced_sommerfeld_coefficient_mJ_per_K2_per_mol_of_atoms": 1.91, "density_g_per_cm3": 6.85, "volume_Å3_per_atom": 29.58, "magnetic_order": "none", "dimensions_of_bonding": 3, "is_polar": false, "nearest_neighbours_Å": {"La–Cu": 2.84, "La–Rh": 3.04}, "neighbours": {"La1": "1 Rh at 3.20 Å, 10 La at 3.43 to 3.97 Å and 2 Cu at 3.69 Å", "La2": "1 Rh at 3.06 Å, 3 Cu at 3.07 Å and 7 La at 3.54 to 3.81 Å", "La3": "3 Cu (1 at 2.84 and 2 at 3.37 Å) and 8 La at 3.46 to 3.97 Å", "La4": "1 Cu at 3.02 Å, 2 Rh at 3.04 Å and 7 La (1 at 3.24, 4 at 3.59 and 2 at 3.82 Å)", "Rh": "8 La (4 at 3.04, 2 at 3.06 and 2 at 3.20 Å) [cube]", "Cu": "9 La at 2.84 to 3.69 Å"}, "energy_above_that_mixture_meV_per_atom": 41}, "notes_on_the_results": {"notes": ["Started from a learned potential's guess instead, DFT relaxes the crystal into another form, which isn't clearly lower.", "No lower state came from starting with parallel spins."]}, "run_times": {"relaxation_and_ground_state": ["The learned potential PET-MAD, first guess at the structure, which DFT may not use (11 atoms): 15 s on 4 vCPUs (AMD EPYC).", "r²SCAN single point, 4 runs (11 atoms): from 21 s (135 k-points, light settings) to 49 s (36 k-points, spin-polarised) on 4 vCPUs (AMD EPYC), summing to 2.1 min.", "r²SCAN single point, 14 runs (11 atoms): from 16 s (288 k-points) to 3.0 min (108 k-points, spin-polarised, light settings) on 16 vCPUs, summing to 9.3 min.", "r²SCAN relaxation, 5 runs (11 atoms): from 12 s (50 k-points, 4 steps) to 2.9 min (120 k-points, spin-polarised, 11 steps) on 16 vCPUs (AMD EPYC), summing to 5.0 min.", "r²SCAN single point with band energies (11 atoms, 162 k-points, bands at 225 k-points): 17 s on 16 vCPUs (AMD EPYC).", "Together these used 4.0 vCPU-hours."]}}